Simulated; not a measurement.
{"formula": "Ir(SH)Se", "space_group": "P3m1", "property": "refractive index and optical absorption", "method": {"name": "r²SCAN+rVV10 by independent particles, moved to HSE06's gap, without excitons, local fields, phonons or spin–orbit coupling", "program": "dft", "known_error": "In our tests on 54 crystals with direct gaps over 1.2 eV, it missed the refractive index measured below the gap by 3% on average, while Abbe numbers were about a quarter too high, and absorption near the edge was often only half the measured."}, "notes": ["Local fields would lower the index and the absorption most for light polarised perpendicular to its layers. In our tests on four layered semiconductors, that index less the one within the layers was 0.2 to 0.6 too high, so a large birefringence may be half the real one, and a small one many times too small or of the wrong sign.", "The onsets share the error of HSE06's gap. In our tests on nine compounds of Pd, Pt or Ir without moments, none an oxide, fluoride or chloride, HSE06 missed the measured gap by 0.3 eV on average, either way.", "Coordinates of k are in the reciprocal axes of the conventional cell.", "The remaining notes are on the crystal's structure and ground state.", "The gap in r²SCAN+rVV10 is typically 20 to 30% too narrow, by our tests.", "With spin–orbit coupling a gap in r²SCAN+rVV10 is usually too narrow, so it needn't be nearer the real one than the gap without."], "caution": "Some of these results are doubtful; see the notes after them.", "values": {"refractive_index_at_long_wavelengths": 2.96, "electronic_permittivity": 8.79, "refractive_index_at_589_nm": 3.3, "refractive_index_at_589_nm_by_polarisation": {"across c": 3.47, "along c": 2.93}, "birefringence_at_long_wavelengths": 0.447, "birefringence_at_589_nm": 0.541, "abbe_number": null, "onset_of_direct_absorption_at_1_per_μm_eV": 2.62, "onset_above_band_gap_eV": 0.27, "onset_of_direct_absorption_at_10_per_μm_eV": 2.8, "direct_absorption_at_589_nm_per_μm": 0, "efficiency_of_an_ideal_solar_cell_0.5_μm_thick_by_direct_absorption_percent": 8.9}, "structure": {"cell": {"a": 3.685, "c": 5.588}, "sites": [["Ir", "1a", 0, 0, 0], ["H", "1b", "1/3", "2/3", 0.4251], ["Se", "1c", "2/3", "1/3", 0.7626], ["S", "1b", "1/3", "2/3", 0.1815]], "relaxed_in": "r²SCAN+rVV10", "starting_structure": "a calculated one from the Alexandria database"}, "ground_state": {"method": "r²SCAN+rVV10", "program": "dft", "energy_above_hull_meV_per_atom": 31, "magnetic_order": "none"}, "notes_on_the_results": {"notes": ["Every transition is moved up by 0.81 eV, which makes the least direct gap 2.62 eV, as in HSE06. The band gap in HSE06 is 2.36 eV, and without phonons nothing is absorbed between the two.", "The transition across r²SCAN+rVV10's least direct gap, at a point near k = (0, 0.25, 0.3), is allowed: its Kane energy 2|p|²/m is 1.02 eV, as a mean over polarisations (0.72 across c and 1.6 along c).", "The polarisations' onsets lie close together: their spread, from where one reaches 1 per μm to where all do, is 0.01 eV.", "Up to 10 eV, the mean ε₂, smoothed by 0.1 eV, has 6 peaks, of which the lowest in energy and the most prominent are 7.6 at 3.1 eV, 12 at 4.3 eV, 11 at 5.1 eV and 8.8 at 6.6 eV.", "The mean index rises by 0.4569 from 656 to 486 nm, for an Abbe number of 5.0, which doesn't count, since the crystal absorbs at or near those wavelengths.", "Sunlight (AM1.5G) offers 8.1 mA/cm² above the band gap of 2.36 eV, of which a film 500 nm thick on a mirror, with no reflection at its front, absorbs 4.7 by direct transitions. With only the radiative loss of a perfect absorber with that gap, a film's efficiency would be 8.9%.", "Spin–orbit coupling, which is left out, narrows the least direct gap by 0.13 eV, and may move the onsets by as much.", "The remaining notes are on the crystal's structure and ground state.", "The crystal's relaxation moved far from the starting structure.", "The crystal's relaxation began in space group Cm with 4 atoms in the primitive cell, and ended within 0.03 Å of the higher symmetry of space group P3m1."]}, "run_times": {"this_property": ["HSE06 single point with band energies (4 atoms, 144 k-points, bands at 10 k-points): 10 s on 16 vCPUs (Intel Xeon).", "r²SCAN+rVV10 single point with independent-particle optics (4 atoms, 288 k-points, 144-point k-mesh for the optics, 40 bands, k·p interpolation between the k-points): 32 s on 4 vCPUs (Intel Xeon).", "r²SCAN+rVV10 single point with independent-particle optics (4 atoms, 288 k-points, 1 k-point for the optics, 12 empty bands): 17 s on 4 vCPUs (Intel Xeon).", "Together these used 5.9 vCPU-minutes."]}}